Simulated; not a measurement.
{"formula": "ZnIn2Ga2", "space_group": "R-3m", "property": "relaxed structure and formation energy", "method": {"name": "r²SCAN", "program": "dft", "known_error": "On alloys and other crystals with few anions or none in our tests, it missed measured formation enthalpies by 0.05 eV per atom and volumes by 1.5% on average. Its competing phases and elements may have used any of our builds. Put on one zero, their energies agreed within 0.13 meV per atom in nine of ten, but about one magnetic run in fifty ended in another state."}, "notes": ["A learned potential took the relaxation's first steps, and DFT finished it. No distortion of lower symmetry was looked for, except any that an order of spins or orbitals brings, so the crystal may be unstable against one.", "The hull is built from a list of measured and predicted phases of these elements, in the same method. Most of those were relaxed by a learned potential and then loosely by DFT, which in a few left the potential's cell as it was.", "The states at the Fermi level are averaged over about 0.1 eV.", "The formation energy is relative to hcp Zn, tetragonal In and α-Ga.", "Our list of phases has no other structure of this formula, so none was compared."], "values": {"formation_energy_eV_per_atom": 0.128, "energy_above_hull_meV_per_atom": 135, "cohesive_energy_eV_per_atom": 2.26, "band_gap_eV": 0.0, "states_at_fermi_level_per_eV_per_atom": 0.4, "unenhanced_sommerfeld_coefficient_mJ_per_K2_per_mol_of_atoms": 0.95, "density_g_per_cm3": 6.84, "volume_Å3_per_atom": 21.1, "magnetic_order": "none", "dimensions_of_bonding": 3, "is_polar": false, "nearest_neighbours_Å": {"Zn–Ga": 2.7, "In–Ga": 3.09}, "neighbours": {"Zn": "6 Ga at 2.70 Å and 6 Zn at 3.22 Å [distorted cuboctahedron]", "In": "3 Ga at 3.09 Å and 9 In (6 at 3.22 and 3 at 3.43 Å) [cuboctahedron]", "Ga": "3 Zn at 2.70 Å, 3 In at 3.09 Å and 6 Ga at 3.22 Å [anticuboctahedron]"}, "lowest_mixture_of_other_formulas": [{"formula": "ZnIn2", "space_group": "Fm-3m", "share_of_atoms": 0.6, "formation_energy_eV_per_atom": -0.011, "structure_is_from": "Alexandria"}, {"formula": "Ga", "share_of_atoms": 0.4}], "energy_above_that_mixture_meV_per_atom": 135}, "structure": {"cell": {"a": 3.222, "c": 35.206}, "sites": [["Zn", "3a", 0, 0, 0], ["In", "6c", 0, 0, 0.1258], ["Ga", "6c", 0, 0, 0.389]], "relaxed_in": "r²SCAN", "before_relaxation": {"source": "a calculated one from the Alexandria database", "space_group": "R-3m", "cell": {"a": 3.306, "c": 34.844}, "sites": [["Zn", "3a", 0, 0, 0], ["In", "6c", 0, 0, 0.1264], ["Ga", "6c", 0, 0, 0.3896]]}}, "notes_on_the_results": {"notes": ["No lower state came from starting with parallel or opposed spins."]}, "run_times": {"relaxation_and_ground_state": ["The learned potential PET-MAD, first guess at the structure, which DFT may not use (5 atoms): 13 s on 4 vCPUs (Intel Xeon).", "r²SCAN single point, 8 runs: from 6 s (5 atoms, 400 k-points, light settings) to 16 s (10 atoms, 196 k-points, spin-polarised, light settings) on 4 vCPUs (Intel Xeon), summing to 77 s.", "r²SCAN single point, 2 runs (10 atoms, 200 k-points, spin-polarised, light settings): 5 to 6 s each on 16 vCPUs (AMD EPYC).", "r²SCAN relaxation (5 atoms, 432 k-points, 8 steps): 24 s on 4 vCPUs (Intel Xeon).", "r²SCAN relaxation (5 atoms, 1,024 k-points, 13 steps): 16 s on 16 vCPUs (Intel Xeon).", "r²SCAN single point with band energies (5 atoms, 432 k-points, bands at 208 k-points): 16 s on 4 vCPUs (Intel Xeon).", "Together these used 16 vCPU-minutes."]}}